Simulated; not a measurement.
{"material": "amorphous Zr₆₁Sr₃₉ oxide", "nominal_atomic_percent": {"O": 61.69, "Sr": 14.94, "Zr": 23.37}, "how_its_cells_were_made": "The learned potential PET-MAD-S 1.6 cooled 6 melts of about 100 atoms (starting temperature 4000 to 4400 K) at 89 to 97 K/ps, with its pressure corrected to DFT's, to 45% of their starting temperature, and then to 300 K in a few ps. VASP, in r²SCAN+rVV10 without spin, then relaxed each glass's atoms and volume at 0 K. Springs kept the hot anions from pairing. So fast a quench leaves more disorder than a real glass has, and the composition may really crystallise or unmix.", "cell": "Number 1 of 6. One cell's values scatter about the glass's.", "atoms_in_the_cell": {"O": 61, "Sr": 15, "Zr": 23}, "structure": {"method": "A learned potential's quench, last relaxed in r²SCAN+rVV10 by our DFT code.", "cubic_cell_side_angstrom": 11.344, "positions_angstrom": {"O": [[0.98, 10.38, 4.62], [8.37, 7.86, 6.65], [3.5, 8.14, 10.33], [5.85, 4.43, 5.19], [7.16, 0.28, 2.81], [9.86, 0.7, 5.04], [10.29, 1.4, 8.97], [0.41, 8.23, 6.9], [6.74, 10.42, 5.52], [10.03, 0.1, 2.32], [3.67, 3.62, 6.52], [8.69, 5.2, 4.35], [11.34, 3.02, 0.15], [1.38, 10.74, 7.81], [8.23, 8.33, 3.7], [5.61, 9.51, 9.9], [10.81, 7.16, 4.42], [6.66, 6.9, 9.5], [3.95, 7.01, 1.37], [5.03, 9.07, 2.52], [0.37, 8.33, 1.37], [10.62, 5.19, 7.04], [2.32, 7.68, 5.12], [7.45, 3.4, 7.9], [10.39, 2.62, 3.11], [1.43, 1.57, 2.36], [8.38, 4.57, 10.27], [1.19, 0.09, 10.36], [0.9, 8.85, 9.8], [7.61, 2.81, 2.16], [7.32, 1.68, 10.7], [4.03, 0.1, 8.71], [5.72, 7.19, 4.54], [3.04, 8.59, 7.98], [0.39, 6.3, 10.34], [7.86, 2.63, 4.89], [9.91, 10.01, 10.65], [4.88, 1.99, 11.15], [9.12, 7.22, 9.9], [7.48, 5.85, 2.19], [3.4, 10.59, 0.08], [6.5, 7.87, 0.73], [1.45, 5.08, 4.71], [5.78, 8.72, 7.21], [4.69, 5.97, 7.82], [4.72, 1.84, 2.76], [9.18, 7.4, 1.08], [5.05, 3.24, 8.73], [5.33, 1.32, 6.18], [2.41, 4.2, 1.61], [2.02, 3.0, 8.96], [6.76, 0.1, 8.42], [3.66, 10.57, 5.92], [1.16, 2.08, 5.2], [9.63, 10.37, 7.62], [5.05, 5.05, 2.68], [1.92, 5.83, 7.74], [5.89, 4.82, 11.26], [10.9, 5.38, 2.25], [6.05, 10.93, 0.61], [3.16, 5.47, 10.24]], "Sr": [[2.52, 1.43, 7.09], [11.14, 4.05, 9.3], [1.54, 6.88, 2.85], [8.0, 9.13, 8.86], [8.41, 5.8, 7.85], [3.08, 3.21, 3.93], [10.1, 9.38, 5.46], [9.62, 1.38, 0.0], [0.91, 10.56, 1.25], [8.57, 1.15, 7.15], [4.95, 11.04, 3.86], [2.44, 1.96, 11.2], [8.18, 9.7, 1.63], [3.94, 5.98, 5.57], [10.41, 3.64, 5.28]], "Zr": [[5.36, 10.77, 7.04], [6.11, 1.56, 1.47], [2.02, 9.32, 6.2], [7.03, 8.43, 5.4], [6.72, 3.45, 9.94], [2.6, 10.11, 9.54], [7.74, 6.36, 11.2], [7.08, 4.25, 3.62], [5.76, 3.15, 6.7], [3.34, 4.37, 8.43], [0.58, 6.39, 6.04], [4.04, 5.12, 0.77], [9.41, 6.59, 3.05], [0.33, 0.84, 3.97], [0.38, 3.6, 1.91], [5.75, 7.06, 2.55], [8.68, 1.37, 3.48], [4.75, 9.09, 0.49], [10.69, 7.95, 11.03], [4.99, 7.69, 8.76], [5.61, 0.3, 10.09], [10.98, 10.87, 8.97], [1.92, 7.06, 9.36]]}}, "density": {"method": "The volume that VASP's r²SCAN+rVV10 gave after the learned potential's quench.", "known_error": "It was 4% from the measured density (root mean square) in 45 oxide glasses and dense films.", "g_per_cm3": 4.99}, "thermal_conductivity": {"method": "Calculated by the harmonic theory of Allen and Feldman, in r²SCAN+rVV10 without spin, by our plane-wave PAW DFT code. That relaxed the cell's atoms again at its volume, to 0.003 eV/Å, and found its force constants by perturbation theory, at 500 eV and Γ. They were interpolated to 4×4×4 wavevectors, with the long-ranged forces of the Born charges. A mode's diffusivity sums its couplings to the others by the heat flux, and we gave that sum's delta function a Gaussian's standard deviation of 0.99 meV, which is four spacings of the lower half of the modes. The modes have Bose–Einstein statistics, and the structure is frozen at every temperature. Anharmonicity, the long free paths of sound waves, any electrons' heat and a film's interfaces are left out.", "known_error": "It usually reads low, and it failed its check on films. For about 55 bulk oxide glasses at room temperature, it gave a median 0.8 of the measured value, and 0.65 to 1.1 for eight in ten. About a quarter of those were measured as diffusivities, which we multiplied by our own heat capacities. For 19 oxide and nitride films the median was 0.8 too, but that range was 0.5 to 1.6, and it predicted the changes between one laboratory's films no better than assuming none. In–Zn and In–Ga–Zn oxides read 0.45 to 0.75, and no oxide of Hf or Zr could be checked. Other temperatures are nearly unchecked, and the cold values can be much lower still, as Si₃N₄'s was at 100 K.", "at_300_k_w_per_m_k": 0.801, "along_x_y_and_z_at_300_k_w_per_m_k": [0.792, 0.807, 0.805], "by_temperature_w_per_m_k": {"100 K": 0.438, "150 K": 0.585, "200 K": 0.686, "250 K": 0.754, "300 K": 0.801, "400 K": 0.858, "500 K": 0.888, "600 K": 0.906}}, "dielectric_response": {"method": "Perturbation theory in r²SCAN+rVV10 by our DFT code, on a shifted 2×2×2 mesh, with the ions' part from the harmonic modes at Γ. One soft mode can dominate that part in a cell.", "known_error": "These weren't themselves checked against measurements. In 356 oxide cells both constants were a median 2% above those of a method in VASP, whose static constant erred by about 25% against measured oxides. That one was 1.6 to 1.8 times too high for five of nine films with much La or Zr, and only 0.4 to 0.6 of the four highest measured constants, those of Nb₂O₅, SrTa₂O₆, LaLuO₃ and a bismuth borate.", "electronic_dielectric_constant": 3.93, "static_dielectric_constant": 19.6, "mean_born_charges_e": {"O": -2.42, "Sr": 2.56, "Zr": 4.73}}, "run_times": ["r²SCAN+rVV10 relaxation, perturbation theory with a field and Allen–Feldman sums in our DFT code (99 atoms): 400 s on 16 vCPUs (AMD EPYC)."]}